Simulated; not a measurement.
{"material": "amorphous Tb₀.₇Zr₀.₃O₁.₆₅ on GaAs", "family": "amorphous insulators on silicon, germanium and other cubic channels", "design": {"channel": "GaAs", "host": "Tb", "guest": "Zr", "share": 0.3, "nitrogen": 0}, "what": "one periodic stack of amorphous Tb₀.₇Zr₀.₃O₁.₆₅ and GaAs(001), with two interfaces", "formula": "Ga48Tb32Zr14As40O88", "method": "A stack is periodic, with two abrupt interfaces on GaAs(001), and has no native oxide, interlayer, hydrogen or fixed charge. Both of the channel's faces end in Ga. The insulator has just enough extra anions to take the electrons of the faces' cut bonds. The insulator was melted and quenched between the faces by the learned potential PET-MAD, with every mass set to 25 u, under restraints that keep the channel whole, its back bonds free of anions, the anions apart and the film unpolarised. Then r²SCAN relaxed it for up to about eight steps at one k-point, with the channel's inner planes held, and lined up the two sides by the potentials at their atoms. The insulator's edges are medians over 6 cells of the glass alone, which PET-MAD quenched and r²SCAN relaxed. They are from PBE0 with 1/ε∞ of exact exchange, in one snapshot of PET-MAD's zero-point and 300 K vibrations. The channel's edges are HSE06's at r²SCAN's lattice, with the valence edge raised as spin–orbit coupling raises r²SCAN's. The code is our DFT code, but for the channel's lattice and spin–orbit shift and the glass's ε∞, which are VASP's.", "check_against_measurements": {"summary": "This method failed its check, against internal photoemission from one group on 12 channels and photoemission from seven groups on silicon. Between channels, a change in the insulator's conduction edge over the channel's valence edge was 0.68 eV off (root mean square), where 0.5 was allowed and predicting no change gives 0.70. A change of insulator was 0.69 eV off for electrons, against 0.64, and 0.87 for holes, against 0.92. Without silica, both were about twice as far off as predicting no change. Against internal photoemission, the conduction edges of insulators other than silica lay 0.5 eV too low on silicon, on average, and 0.5 eV too high on germanium. Barriers for holes were 0.7 eV too high on average, and Al₂O₃'s and HfO₂'s on silicon 0.9 to 2.3 eV too high. Nine of the alloy channels weren't compared, SiGe among them. The channel's gap, which the barrier for electrons subtracts, is unchecked, as are the density, the permittivity and the bonds.", "properties": {}}, "known_limit": "Where our DFT code holds a lanthanide's 4f shell in the core, it uses pslibrary's PAW files with an added f projector. That projector was set by agreement with VASP, so a repeat in VASP isn't wholly independent.", "caveats": ["The potential feels no long-range field, and it sets where the ions near the interface end up, and so the interface's dipole. Melting eight pairs again in r²SCAN moved their mean barriers by up to 0.7 eV, and the standard errors leave that out.", "A stack has a gap if r²SCAN gives it over 0.3 eV at its one k-point. The others are averaged in, and the mean is unsound if they are the majority.", "The learned potential treated Tb as Y. DFT has Tb with its 4f shell in the core, so the edges leave out any 4f levels.", "By our own rule, a cell is partly crystallised if its cations' strongest Bragg peak is over half a perfect crystal's. Glassy ones have 0.15 to 0.4 of it, and some lie between.", "The hybrid's gaps of these glasses can miss those of real films by about 2 eV either way. Silica's is 9.9 eV against a measured 8.9 (Afanas'ev and Stesmans, 2000)."], "this_stack": {"electron_barrier_ev": 2.01, "hole_barrier_ev": 2.467, "r2scan_gap_at_one_k_point_ev": 1.836}, "mean_of_all_stacks": {"electron_barrier_ev": 1.912, "hole_barrier_ev": 2.565, "percent_with_a_gap": 100.0}, "partly_crystallised": false, "strongest_bragg_peak_of_the_cations": 0.272, "mean_atom_of_the_channel_faces": {"bonds_to_insulator_anions": 1.938, "bonds_to_insulator_cations": 0.0, "bonds_along_the_face": 0.0, "share_with_under_four_bonds": 0.062}, "largest_force_left_ev_angstrom": 0.098, "quench_ps": 13.8, "structure_from_learned_potential": {"lattice_angstrom": [[11.336, 0.0, 0.0], [0.0, 11.336, 0.0], [0.0, 0.0, 31.3]], "sites_fractional": [["Ga", 0.9866, 0.9743, 0.4523], ["Ga", 0.2636, 0.2644, 0.454], ["Ga", 0.9782, 0.4729, 0.4473], ["Ga", 0.285, 0.7637, 0.4535], ["Ga", 0.4871, 0.9907, 0.4695], ["Ga", 0.771, 0.2705, 0.4451], ["Ga", 0.4836, 0.4757, 0.4602], ["Ga", 0.783, 0.7572, 0.4542], ["As", 0.1292, 0.3725, 0.4071], ["As", 0.3803, 0.1195, 0.4145], ["As", 0.1305, 0.8659, 0.4094], ["As", 0.3827, 0.6171, 0.4101], ["As", 0.6212, 0.3813, 0.4081], ["As", 0.8866, 0.1236, 0.4071], ["As", 0.6254, 0.876, 0.417], ["As", 0.8771, 0.6219, 0.4048], ["Ga", 0.0034, 0.2482, 0.361], ["Ga", 0.2513, 0.0002, 0.3646], ["Ga", 0.0038, 0.7489, 0.3614], ["Ga", 0.2514, 0.5043, 0.3624], ["Ga", 0.5002, 0.2478, 0.3643], ["Ga", 0.7476, 0.9996, 0.3656], ["Ga", 0.5052, 0.7528, 0.3655], ["Ga", 0.7455, 0.5016, 0.3613], ["As", 0.125, 0.125, 0.3169], ["As", 0.375, 0.375, 0.3169], ["As", 0.125, 0.625, 0.3169], ["As", 0.375, 0.875, 0.3169], ["As", 0.625, 0.125, 0.3169], ["As", 0.875, 0.375, 0.3169], ["As", 0.625, 0.625, 0.3169], ["As", 0.875, 0.875, 0.3169], ["Ga", 0.0, 0.0, 0.2716], ["Ga", 0.25, 0.25, 0.2716], ["Ga", 0.0, 0.5, 0.2716], ["Ga", 0.25, 0.75, 0.2716], ["Ga", 0.5, 0.0, 0.2716], ["Ga", 0.75, 0.25, 0.2716], ["Ga", 0.5, 0.5, 0.2716], ["Ga", 0.75, 0.75, 0.2716], ["As", 0.125, 0.375, 0.2264], ["As", 0.375, 0.125, 0.2264], ["As", 0.125, 0.875, 0.2264], ["As", 0.375, 0.625, 0.2264], ["As", 0.625, 0.375, 0.2264], ["As", 0.875, 0.125, 0.2264], ["As", 0.625, 0.875, 0.2264], ["As", 0.875, 0.625, 0.2264], ["Ga", 0.0, 0.25, 0.1811], ["Ga", 0.25, 0.0, 0.1811], ["Ga", 0.0, 0.75, 0.1811], ["Ga", 0.25, 0.5, 0.1811], ["Ga", 0.5, 0.25, 0.1811], ["Ga", 0.75, 0.0, 0.1811], ["Ga", 0.5, 0.75, 0.1811], ["Ga", 0.75, 0.5, 0.1811], ["As", 0.125, 0.125, 0.1358], ["As", 0.375, 0.375, 0.1358], ["As", 0.125, 0.625, 0.1358], ["As", 0.375, 0.875, 0.1358], ["As", 0.625, 0.125, 0.1358], ["As", 0.875, 0.375, 0.1358], ["As", 0.625, 0.625, 0.1358], ["As", 0.875, 0.875, 0.1358], ["Ga", 0.0055, 0.9962, 0.0898], ["Ga", 0.2528, 0.2516, 0.0863], ["Ga", 0.0058, 0.4957, 0.0882], ["Ga", 0.2488, 0.754, 0.0901], ["Ga", 0.4944, 0.0087, 0.0903], ["Ga", 0.7488, 0.2513, 0.0923], ["Ga", 0.4985, 0.5022, 0.0897], ["Ga", 0.7521, 0.7464, 0.0907], ["As", 0.1369, 0.3816, 0.0393], ["As", 0.3816, 0.1269, 0.0375], ["As", 0.1308, 0.8756, 0.0402], ["As", 0.3815, 0.6402, 0.0437], ["As", 0.6262, 0.3724, 0.0439], ["As", 0.8813, 0.133, 0.0484], ["As", 0.6264, 0.8837, 0.0488], ["As", 0.8779, 0.6266, 0.0443], ["Ga", 0.9958, 0.2549, 0.9986], ["Ga", 0.2769, 0.9796, 0.9922], ["Ga", 0.009, 0.7404, 0.9959], ["Ga", 0.2323, 0.5546, 0.9942], ["Ga", 0.4989, 0.2658, 0.9903], ["Ga", 0.7497, 0.0119, 0.008], ["Ga", 0.4995, 0.7913, 0.9977], ["Ga", 0.7846, 0.4684, 0.0029], ["O", 0.9151, 0.7333, 0.7922], ["O", 0.4977, 0.1777, 0.81], ["O", 0.2073, 0.2646, 0.595], ["O", 0.5236, 0.0494, 0.5264], ["O", 0.2997, 0.5019, 0.8515], ["O", 0.6238, 0.3486, 0.7269], ["Zr", 0.7543, 0.4367, 0.6969], ["O", 0.1433, 0.2368, 0.8341], ["O", 0.8886, 0.3549, 0.8804], ["O", 0.5004, 0.6457, 0.771], ["Tb", 0.6435, 0.8889, 0.8341], ["O", 0.391, 0.0942, 0.6215], ["O", 0.2049, 0.6669, 0.6233], ["O", 0.247, 0.4865, 0.5591], ["Tb", 0.6823, 0.9575, 0.7226], ["Zr", 0.309, 0.3296, 0.5469], ["Tb", 0.9947, 0.7109, 0.6273], ["O", 0.7933, 0.5263, 0.752], ["Tb", 0.5107, 0.5794, 0.8386], ["O", 0.6729, 0.3219, 0.6402], ["O", 0.0886, 0.6118, 0.9717], ["O", 0.5245, 0.9581, 0.8825], ["Tb", 0.9421, 0.1717, 0.7324], ["O", 0.2806, 0.452, 0.7504], ["O", 0.0249, 0.502, 0.8271], ["Tb", 0.8055, 0.1729, 0.6317], ["O", 0.1356, 0.8579, 0.8385], ["Tb", 0.3777, 0.7866, 0.7753], ["O", 0.6932, 0.4566, 0.8427], ["O", 0.8659, 0.3777, 0.4763], ["O", 0.672, 0.2257, 0.8626], ["O", 0.237, 0.0211, 0.938], ["Tb", 0.329, 0.331, 0.8129], ["O", 0.6925, 0.346, 0.5526], ["O", 0.6267, 0.536, 0.6663], ["O", 0.5253, 0.9232, 0.7763], ["O", 0.5283, 0.5592, 0.5061], ["Zr", 0.3351, 0.7818, 0.6459], ["O", 0.7533, 0.0149, 0.9525], ["O", 0.0435, 0.7569, 0.6969], ["O", 0.1228, 0.0375, 0.5813], ["Tb", 0.1673, 0.1791, 0.9046], ["Zr", 0.9975, 0.3299, 0.8189], ["O", 0.8169, 0.0707, 0.6906], ["O", 0.3263, 0.5869, 0.946], ["Tb", 0.9869, 0.4782, 0.924], ["O", 0.8206, 0.0785, 0.5539], ["O", 0.3564, 0.8589, 0.5789], ["Tb", 0.8717, 0.6904, 0.7257], ["O", 0.2949, 0.7963, 0.7086], ["Tb", 0.8344, 0.5886, 0.8274], ["O", 0.3854, 0.8705, 0.969], ["O", 0.8945, 0.561, 0.6684], ["O", 0.6705, 0.7042, 0.8532], ["O", 0.5313, 0.0931, 0.7118], ["Tb", 0.1943, 0.6146, 0.7132], ["Zr", 0.2155, 0.1043, 0.6292], ["O", 0.8687, 0.8846, 0.4765], ["O", 0.6251, 0.1008, 0.6063], ["O", 0.0376, 0.0174, 0.7675], ["O", 0.5087, 0.8535, 0.6446], ["Zr", 0.7093, 0.3644, 0.8978], ["Tb", 0.8276, 0.514, 0.5323], ["Tb", 0.5109, 0.2177, 0.6583], ["Tb", 0.9286, 0.9088, 0.8179], ["Tb", 0.4639, 0.706, 0.54], ["Tb", 0.4765, 0.4937, 0.7296], ["O", 0.4928, 0.4184, 0.7974], ["O", 0.5873, 0.2496, 0.941], ["Tb", 0.1486, 0.9221, 0.7155], ["O", 0.988, 0.5441, 0.5834], ["O", 0.3775, 0.8738, 0.4853], ["O", 0.2464, 0.7069, 0.5095], ["O", 0.1911, 0.2395, 0.5074], ["O", 0.0711, 0.0122, 0.5], ["Tb", 0.5285, 0.5378, 0.9634], ["O", 0.1557, 0.4457, 0.6718], ["O", 0.8827, 0.3095, 0.6818], ["O", 0.3683, 0.7436, 0.8466], ["O", 0.2202, 0.9295, 0.6502], ["O", 0.7208, 0.5002, 0.9486], ["Tb", 0.0307, 0.1639, 0.5428], ["Tb", 0.5068, 0.1495, 0.8838], ["Tb", 0.3212, 0.4879, 0.6295], ["O", 0.7229, 0.5728, 0.5862], ["O", 0.0181, 0.5482, 0.4978], ["O", 0.4473, 0.3527, 0.5897], ["Tb", 0.7661, 0.7446, 0.9189], ["O", 0.4763, 0.6047, 0.5995], ["Zr", 0.1203, 0.6101, 0.5426], ["O", 0.8347, 0.7991, 0.6099], ["O", 0.5943, 0.7191, 0.9578], ["O", 0.0686, 0.3127, 0.7553], ["O", 0.1531, 0.3793, 0.9205], ["Tb", 0.1711, 0.6544, 0.8367], ["O", 0.2807, 0.971, 0.7682], ["O", 0.0554, 0.7722, 0.5597], ["O", 0.1358, 0.1514, 0.6855], ["O", 0.514, 0.4725, 0.9003], ["O", 0.37, 0.6047, 0.681], ["O", 0.9248, 0.8235, 0.9563], ["Zr", 0.6716, 0.1683, 0.5393], ["O", 0.3966, 0.3837, 0.9738], ["Zr", 0.606, 0.4519, 0.5997], ["O", 0.3512, 0.269, 0.8848], ["Tb", 0.3508, 0.8893, 0.8953], ["O", 0.2056, 0.6879, 0.7749], ["Tb", 0.8074, 0.8593, 0.5462], ["O", 0.0299, 0.0521, 0.8658], ["O", 0.6831, 0.173, 0.4786], ["Tb", 0.6632, 0.7197, 0.6343], ["Zr", 0.2154, 0.3149, 0.7164], ["O", 0.7681, 0.9579, 0.784], ["O", 0.8149, 0.8959, 0.875], ["O", 0.023, 0.1568, 0.9535], ["O", 0.3076, 0.2085, 0.7568], ["Tb", 0.6561, 0.307, 0.797], ["Tb", 0.1909, 0.8963, 0.538], ["O", 0.9014, 0.3774, 0.9776], ["Zr", 0.4318, 0.0777, 0.7642], ["O", 0.7296, 0.7871, 0.6974], ["Tb", 0.9967, 0.4089, 0.6353], ["O", 0.6114, 0.8332, 0.5649], ["O", 0.3065, 0.0496, 0.8564], ["Zr", 0.5054, 0.9661, 0.5914], ["O", 0.9459, 0.2605, 0.5956], ["O", 0.375, 0.3409, 0.678], ["O", 0.896, 0.6251, 0.8929], ["O", 0.7794, 0.689, 0.5082], ["Tb", 0.9258, 0.9998, 0.9244], ["O", 0.8561, 0.2582, 0.7877], ["Zr", 0.3236, 0.4314, 0.9113], ["Zr", 0.1668, 0.0255, 0.8202], ["O", 0.3782, 0.3605, 0.4833]]}, "structure_after_r2scan": {"lattice_angstrom": [[11.336, 0.0, 0.0], [0.0, 11.336, 0.0], [0.0, 0.0, 31.3]], "sites_fractional": [["Ga", 0.981, 0.9739, 0.452], ["Ga", 0.2619, 0.2626, 0.4509], ["Ga", 0.9734, 0.4703, 0.4477], ["Ga", 0.2771, 0.7603, 0.4536], ["Ga", 0.479, 0.9871, 0.4691], ["Ga", 0.7653, 0.2649, 0.4454], ["Ga", 0.4813, 0.4729, 0.4604], ["Ga", 0.7786, 0.7563, 0.4533], ["As", 0.126, 0.3735, 0.4064], ["As", 0.3785, 0.1167, 0.4131], ["As", 0.1273, 0.8659, 0.4092], ["As", 0.3798, 0.6158, 0.4104], ["As", 0.6192, 0.3798, 0.408], ["As", 0.8835, 0.1227, 0.4065], ["As", 0.6215, 0.8753, 0.4165], ["As", 0.8751, 0.6206, 0.4046], ["Ga", 0.0019, 0.2475, 0.361], ["Ga", 0.2496, 0.9987, 0.3643], ["Ga", 0.0024, 0.7476, 0.3616], ["Ga", 0.2504, 0.5036, 0.3624], ["Ga", 0.4991, 0.2465, 0.3642], ["Ga", 0.7453, 0.9978, 0.3655], ["Ga", 0.5031, 0.7513, 0.3657], ["Ga", 0.7443, 0.4999, 0.3614], ["As", 0.125, 0.125, 0.3169], ["As", 0.375, 0.375, 0.3169], ["As", 0.125, 0.625, 0.3169], ["As", 0.375, 0.875, 0.3169], ["As", 0.625, 0.125, 0.3169], ["As", 0.875, 0.375, 0.3169], ["As", 0.625, 0.625, 0.3169], ["As", 0.875, 0.875, 0.3169], ["Ga", 0.0, 0.0, 0.2716], ["Ga", 0.25, 0.25, 0.2716], ["Ga", 0.0, 0.5, 0.2716], ["Ga", 0.25, 0.75, 0.2716], ["Ga", 0.5, 0.0, 0.2716], ["Ga", 0.75, 0.25, 0.2716], ["Ga", 0.5, 0.5, 0.2716], ["Ga", 0.75, 0.75, 0.2716], ["As", 0.125, 0.375, 0.2264], ["As", 0.375, 0.125, 0.2264], ["As", 0.125, 0.875, 0.2264], ["As", 0.375, 0.625, 0.2264], ["As", 0.625, 0.375, 0.2264], ["As", 0.875, 0.125, 0.2264], ["As", 0.625, 0.875, 0.2264], ["As", 0.875, 0.625, 0.2264], ["Ga", 0.0, 0.25, 0.1811], ["Ga", 0.25, 0.0, 0.1811], ["Ga", 0.0, 0.75, 0.1811], ["Ga", 0.25, 0.5, 0.1811], ["Ga", 0.5, 0.25, 0.1811], ["Ga", 0.75, 0.0, 0.1811], ["Ga", 0.5, 0.75, 0.1811], ["Ga", 0.75, 0.5, 0.1811], ["As", 0.125, 0.125, 0.1358], ["As", 0.375, 0.375, 0.1358], ["As", 0.125, 0.625, 0.1358], ["As", 0.375, 0.875, 0.1358], ["As", 0.625, 0.125, 0.1358], ["As", 0.875, 0.375, 0.1358], ["As", 0.625, 0.625, 0.1358], ["As", 0.875, 0.875, 0.1358], ["Ga", 0.0047, 0.9959, 0.09], ["Ga", 0.2514, 0.2529, 0.0863], ["Ga", 0.0046, 0.4955, 0.0879], ["Ga", 0.2467, 0.7553, 0.0899], ["Ga", 0.4946, 0.0075, 0.0907], ["Ga", 0.7481, 0.2513, 0.0921], ["Ga", 0.4968, 0.5025, 0.0896], ["Ga", 0.7514, 0.7468, 0.0909], ["As", 0.1334, 0.3805, 0.0383], ["As", 0.38, 0.1252, 0.0386], ["As", 0.1261, 0.875, 0.0398], ["As", 0.3761, 0.6368, 0.0439], ["As", 0.6217, 0.3715, 0.0435], ["As", 0.878, 0.1292, 0.0489], ["As", 0.6228, 0.8796, 0.049], ["As", 0.8735, 0.6243, 0.0441], ["Ga", 0.9898, 0.2507, 0.9989], ["Ga", 0.2749, 0.9787, 0.9934], ["Ga", 0.0009, 0.7399, 0.9955], ["Ga", 0.2246, 0.5547, 0.9936], ["Ga", 0.4932, 0.2626, 0.9905], ["Ga", 0.7401, 0.0134, 0.0087], ["Ga", 0.4926, 0.7856, 0.9989], ["Ga", 0.7785, 0.4678, 0.0021], ["O", 0.8938, 0.7209, 0.792], ["O", 0.4792, 0.1748, 0.8099], ["O", 0.1919, 0.2485, 0.5886], ["O", 0.5071, 0.0479, 0.5257], ["O", 0.2928, 0.4963, 0.852], ["O", 0.6019, 0.3341, 0.7225], ["Zr", 0.7345, 0.4258, 0.6939], ["O", 0.1279, 0.2265, 0.8326], ["O", 0.8694, 0.3646, 0.8771], ["O", 0.4845, 0.6417, 0.7695], ["Tb", 0.6288, 0.8759, 0.8341], ["O", 0.3768, 0.0888, 0.6227], ["O", 0.1902, 0.6617, 0.6171], ["O", 0.2335, 0.4775, 0.5567], ["Tb", 0.6625, 0.949, 0.7222], ["Zr", 0.3023, 0.324, 0.5439], ["Tb", 0.9749, 0.7055, 0.6265], ["O", 0.7717, 0.5108, 0.75], ["Tb", 0.4959, 0.5716, 0.8372], ["O", 0.6632, 0.318, 0.6372], ["O", 0.0825, 0.6135, 0.9707], ["O", 0.5131, 0.9509, 0.8827], ["Tb", 0.9247, 0.1637, 0.7314], ["O", 0.2657, 0.4447, 0.7487], ["O", 0.018, 0.4934, 0.8247], ["Tb", 0.791, 0.1624, 0.629], ["O", 0.1179, 0.8494, 0.8357], ["Tb", 0.3582, 0.7811, 0.7757], ["O", 0.6718, 0.4517, 0.8399], ["O", 0.8604, 0.3735, 0.4753], ["O", 0.6579, 0.2222, 0.8612], ["O", 0.2416, 0.0263, 0.9392], ["Tb", 0.3148, 0.3242, 0.812], ["O", 0.6763, 0.3417, 0.55], ["O", 0.6047, 0.5269, 0.6647], ["O", 0.5076, 0.9175, 0.7768], ["O", 0.525, 0.5507, 0.5076], ["Zr", 0.3186, 0.7739, 0.6445], ["O", 0.7359, 0.0276, 0.9534], ["O", 0.0237, 0.7474, 0.6966], ["O", 0.1043, 0.0291, 0.5821], ["Tb", 0.1566, 0.1722, 0.904], ["Zr", 0.985, 0.3225, 0.8167], ["O", 0.7968, 0.0633, 0.6899], ["O", 0.3201, 0.5813, 0.9454], ["Tb", 0.9742, 0.472, 0.9242], ["O", 0.7989, 0.0707, 0.5548], ["O", 0.3423, 0.8562, 0.5779], ["Tb", 0.8489, 0.6793, 0.7255], ["O", 0.273, 0.7864, 0.7081], ["Tb", 0.8248, 0.5724, 0.8288], ["O", 0.3778, 0.8653, 0.9707], ["O", 0.8713, 0.5539, 0.6668], ["O", 0.66, 0.6928, 0.8547], ["O", 0.5118, 0.085, 0.7122], ["Tb", 0.1753, 0.6067, 0.7135], ["Zr", 0.2017, 0.0967, 0.6286], ["O", 0.8637, 0.8828, 0.4753], ["O", 0.6068, 0.0987, 0.6058], ["O", 0.0199, 0.0111, 0.7675], ["O", 0.4895, 0.8482, 0.6442], ["Zr", 0.6867, 0.3631, 0.8963], ["Tb", 0.8152, 0.5128, 0.5307], ["Tb", 0.5012, 0.2153, 0.6596], ["Tb", 0.9139, 0.8967, 0.8179], ["Tb", 0.4537, 0.7045, 0.5382], ["Tb", 0.4607, 0.4894, 0.7273], ["O", 0.4772, 0.4132, 0.7945], ["O", 0.5784, 0.2507, 0.9402], ["Tb", 0.1293, 0.9152, 0.7143], ["O", 0.9714, 0.5411, 0.5825], ["O", 0.3747, 0.8659, 0.4841], ["O", 0.2339, 0.7038, 0.5091], ["O", 0.1886, 0.2344, 0.5032], ["O", 0.0637, 0.0133, 0.4995], ["Tb", 0.5207, 0.5311, 0.9642], ["O", 0.139, 0.4391, 0.6699], ["O", 0.866, 0.3011, 0.6806], ["O", 0.3556, 0.738, 0.8467], ["O", 0.2042, 0.9215, 0.649], ["O", 0.7182, 0.501, 0.947], ["Tb", 0.0335, 0.1686, 0.5427], ["Tb", 0.4943, 0.143, 0.8836], ["Tb", 0.3054, 0.4811, 0.6274], ["O", 0.709, 0.5687, 0.5852], ["O", 0.0092, 0.5462, 0.4981], ["O", 0.4328, 0.3471, 0.5889], ["Tb", 0.7567, 0.7341, 0.919], ["O", 0.4615, 0.6022, 0.5982], ["Zr", 0.1097, 0.6077, 0.544], ["O", 0.8166, 0.797, 0.6103], ["O", 0.585, 0.7132, 0.9586], ["O", 0.0528, 0.3079, 0.7539], ["O", 0.1429, 0.3754, 0.9198], ["Tb", 0.1559, 0.6461, 0.8387], ["O", 0.2626, 0.9647, 0.7667], ["O", 0.0354, 0.7696, 0.5585], ["O", 0.1194, 0.1447, 0.6844], ["O", 0.5084, 0.4636, 0.9003], ["O", 0.3497, 0.6005, 0.6789], ["O", 0.9106, 0.8244, 0.9576], ["Zr", 0.6548, 0.1642, 0.5381], ["O", 0.3865, 0.3755, 0.9733], ["Zr", 0.5913, 0.4473, 0.5967], ["O", 0.3386, 0.263, 0.8839], ["Tb", 0.3418, 0.8827, 0.8967], ["O", 0.1913, 0.6737, 0.7762], ["Tb", 0.7949, 0.8597, 0.546], ["O", 0.0174, 0.0439, 0.8664], ["O", 0.6752, 0.166, 0.4774], ["Tb", 0.6438, 0.713, 0.6331], ["Zr", 0.2002, 0.3076, 0.7148], ["O", 0.752, 0.9464, 0.7832], ["O", 0.7981, 0.891, 0.8755], ["O", 0.0117, 0.1544, 0.9527], ["O", 0.2902, 0.2013, 0.7556], ["Tb", 0.6402, 0.3016, 0.7946], ["Tb", 0.1741, 0.8913, 0.538], ["O", 0.895, 0.3737, 0.9789], ["Zr", 0.4143, 0.0709, 0.7646], ["O", 0.7079, 0.7773, 0.6969], ["Tb", 0.9771, 0.4041, 0.6344], ["O", 0.597, 0.8303, 0.5647], ["O", 0.2918, 0.0397, 0.8554], ["Zr", 0.4887, 0.9628, 0.5916], ["O", 0.9308, 0.2569, 0.5935], ["O", 0.3559, 0.3337, 0.6762], ["O", 0.897, 0.6257, 0.8915], ["O", 0.7663, 0.6888, 0.5068], ["Tb", 0.9062, 0.9993, 0.9245], ["O", 0.8408, 0.252, 0.7868], ["Zr", 0.3141, 0.4237, 0.9118], ["Zr", 0.1502, 0.0186, 0.8195], ["O", 0.3755, 0.3563, 0.4814]]}, "definitions": "The barrier for holes is the channel's valence edge less the insulator's, and that for electrons is the insulator's conduction edge less the channel's. By our own rule, the glass's valence edge passes over one filled level for every 20 anions, which in oxides usually puts it 0.2 to 0.7 eV under the highest, and with nitrogen can put it further. Its conduction edge passes over up to as many empty levels that are spread over fewer than ten atoms.", "run_times": ["r²SCAN and HSE06 on the channel's crystal in our DFT code (8 atoms): 46 s on 16 vCPUs (Intel Xeon).", "melt, quench and vibrations of the glass with PET-MAD, 6 runs (98 atoms): 1,712 to 2,643 s each on 4 vCPUs (AMD EPYC).", "r²SCAN relaxation of the glass in our DFT code, 6 runs (98 atoms): 150 to 511 s each on 16 vCPUs (AMD EPYC, Intel Xeon).", "levels of the glass in our DFT code, once with HSE06 and twice with dielectric-dependent PBE0, 6 runs (98 atoms): 192 to 451 s each on 16 vCPUs (AMD EPYC, Intel Xeon).", "melt and quench of the insulator on the channel with PET-MAD, 10 runs (222 atoms): 500 to 1,130 s each on 16 vCPUs (AMD EPYC, Intel Xeon).", "r²SCAN relaxation of the stack in our DFT code, 10 runs (222 atoms): 287 to 617 s each on 16 vCPUs (AMD EPYC, Intel Xeon)."]}